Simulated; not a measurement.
{"reaction": "[MnCl2]2 → 2 MnCl2", "what": "Splitting the dimer of manganese dichloride, in the gas", "about": "Each species is calculated as one uncharged molecule in vacuum, in its lowest form found, whatever its form in a real solid, liquid or vapour. Molecules are chosen to fill series, and some have never been made.", "series": ["Splitting the dimer of MCl2, in the gas", "Splitting the dimer of MnZ2, in the gas"], "method": {"program": "The DFT code, in Gaussian basis sets, with all electrons and scalar relativity (X2C).", "structures": "Shapes, conformers and spins were searched with the learned potential OrbMol-v2. The lowest few of each spin were then relaxed in PBE0-D3(BJ), which also gave the harmonic vibrations. That used x2c-TZVPPall on C and H, and the energies' basis on other atoms.", "energies": "Single points on those structures, each with a search for lower electronic states, in x2c-TZVPPall (quadruple zeta from K on) with added diffuse functions, and with no counterpoise correction. Open shells are unrestricted, and so is a singlet where that lowers it. Each species has the spin that is lowest in ωB97M-V, which is the main method. ωB97M(2) is a double hybrid. Its second-order term can fail badly for a partly filled d shell, above all in the first row.", "thermal_terms": "An ideal gas at 1 bar, of rigid rotors with PBE0-D3(BJ)'s unscaled harmonic vibrations. The entropy of modes under about 100 cm⁻¹ is damped by Grimme's formula. Only one conformer counts, so entropies and free energies of floppy molecules are rough. All the methods share these terms, and the spin–orbit shift.", "charges_and_bond_orders": "Intrinsic charges and spin populations come from the DFT code's own form of intrinsic atomic orbitals, and bond orders are Wiberg–Mayer indices in similar orbitals.", "spin_orbit_coupling": "Only degenerate radicals' first-order lowering is counted, from their PBE0 orbitals, or for a free atom from the DFT code's built-in PBE atom."}, "check_against_measurements": "This reaction counts as unchecked, as the check had too few cases like it. On 20 measured enthalpies of splitting dimers (halides of Li, Na, K, Al, Ga, In, Sn and Fe, and Al2Me6), ωB97M-V is off by a mean of 5 kJ/mol (3.1%), and passes the marks that were set beforehand.", "check_of_the_search": "Of 139 random reactions that were searched again, with 2.5 times the effort and other random starts, 0 of 263 species and 2 of 32 saddles came out over 4 kJ/mol lower. The largest fall in a barrier was 41 kJ/mol (13%). The reaction enthalpies moved by a mean of 0.1 kJ/mol (0.04%). That leaves out 1 whose repeat hadn't ended.", "doubts": ["Some of these results are doubtful; see the notes after them."], "products_less_reactants": {"enthalpy_at_298_K_kJ_per_mol": {"ωB97M-V": 149.2, "PBE0-D3(BJ)": 140.2, "r²SCAN-D4": 140.6, "ωB97M(2)": 147.7}, "agreement": "The 4 values agree on its sign. They span 9 kJ/mol, or 6% of ωB97M-V's.", "no_value": {"CCSD(T)": "A species has opposed spins, which this run wasn't set up to hold."}, "its_parts_kJ_per_mol": {"ωB97M-V electronic energy": 151.6, "spin–orbit shift": 0.0, "PBE0-D3(BJ) zero-point energy": -2.2, "heating to 298 K": -0.2}, "PBE0-D3(BJ)_entropy_at_298_K_J_per_mol_K": 163, "ωB97M-V_Gibbs_energy_at_1_bar_kJ_per_mol": {"298 K": 101, "500 K": 66, "700 K": 32}, "D3(BJ)_dispersion's_part_of_PBE0's_value_kJ_per_mol": 13.1}, "ceilings_on_the_rate": {"method": "A rough ceiling, as no path was searched: the equilibrium constant, times the rate at which the two products would rejoin if every collision of hard spheres 5 Å across did so, and at most kT/h. A barrier to rejoining, a change of spin or the need to line up makes the real rate lower, perhaps by powers of ten. It's the forward rate alone, in the high-pressure limit, so a small molecule at a reactor's pressure can be far slower, and a surface far faster. The rates aren't checked against measurements, and an error of 10 kJ/mol changes one 8-fold at 300 °C. The methods share their entropies, whose error can be tenfold too, and isn't in the spread.", "200 °C": {"log10_of_the_rate_per_s": {"ωB97M-V": 1.6, "PBE0-D3(BJ)": 2.6, "r²SCAN-D4": 2.5, "ωB97M(2)": 1.7}, "spread_across_methods_in_powers_of_ten": 1.0, "in_ωB97M-V": {"set_by": "the products' parting", "ΔH_kJ_per_mol": 148, "log10_of_the_prefactor_of_exp(−ΔH/RT)_per_s": 17.9}}, "300 °C": {"log10_of_the_rate_per_s": {"ωB97M-V": 4.4, "PBE0-D3(BJ)": 5.3, "r²SCAN-D4": 5.2, "ωB97M(2)": 4.6}, "spread_across_methods_in_powers_of_ten": 0.8, "in_ωB97M-V": {"set_by": "the products' parting", "ΔH_kJ_per_mol": 147, "log10_of_the_prefactor_of_exp(−ΔH/RT)_per_s": 17.8}}, "400 °C": {"log10_of_the_rate_per_s": {"ωB97M-V": 6.5, "PBE0-D3(BJ)": 7.2, "r²SCAN-D4": 7.1, "ωB97M(2)": 6.6}, "spread_across_methods_in_powers_of_ten": 0.7, "in_ωB97M-V": {"set_by": "the products' parting", "ΔH_kJ_per_mol": 146, "log10_of_the_prefactor_of_exp(−ΔH/RT)_per_s": 17.8}}}, "species": [{"species": "[MnCl2]2", "name": "manganese dichloride dimer", "formula": "Cl4Mn2", "spin": "singlet", "⟨S²⟩_in_ωB97M-V": 4.993, "spins_tried": ["singlet", "triplet", "septet", "undecet"], "electronic_energies_of_other_low_spins_over_this_one_kJ_per_mol": {"undecet": {"ωB97M-V": 5.6, "PBE0-D3(BJ)": 6.0, "r²SCAN-D4": 8.8, "ωB97M(2)": 5.7}}, "starts_relaxed": {"by the learned potential": 116, "by DFT, until clearly higher": 9}, "in_PBE0-D3(BJ)": {"bonds_to_the_centre": [{"ligand": "Cl", "count": 2, "distances_Å": {"Mn–Cl": 2.183}, "bond_order": 0.63, "relaxed_force_constant_N_per_m": 217, "ligand's_intrinsic_charge_e": -0.64}, {"ligand": "Cl", "count": 2, "binds": "bridging", "distances_Å": {"Mn–Cl": [2.37, 2.371]}, "sum_of_those_bonds'_orders": 0.66, "ligand's_intrinsic_charge_e": -0.62}], "angles_degrees": {"Cl–Mn–Cl": [95, 132, 133]}, "distance_between_the_centres_Å": 3.203, "bond_order_between_the_centres": 0.02, "centre's_charge_e": {"intrinsic": 1.25, "Bader": 1.35}, "centre's_intrinsic_spin_population": 4.78, "dipole_moment_D": 0.02, "highest_filled_level_eV": -8.27, "orbital_gap_eV": 5.69, "zero_point_energy_kJ_per_mol": 13.9, "entropy_at_298_K_J_per_mol_K": 420, "strongest_harmonic_infrared_bands_[cm⁻¹,km/mol]": [[105, 25], [249, 29], [301, 68], [420, 244]], "atoms_Å": "Mn 0.000 0.000 0.000; Cl 0.577 -0.798 1.948; Cl -1.813 1.354 -0.707; Mn -0.836 1.176 -2.860; Cl -1.402 1.982 -4.808; Cl 0.975 -0.181 -2.153"}}, {"species": "MnCl2", "name": "manganese dichloride", "formula": "Cl2Mn", "spin": "sextet", "⟨S²⟩_in_ωB97M-V": 8.759, "spins_tried": ["doublet", "quartet", "sextet"], "starts_relaxed": {"by the learned potential": 22, "by DFT, until clearly higher": 10}, "in_PBE0-D3(BJ)": {"bonds_to_the_centre": [{"ligand": "Cl", "count": 2, "distances_Å": {"Mn–Cl": 2.174}, "bond_order": 0.61, "relaxed_force_constant_N_per_m": 227, "ligand's_intrinsic_charge_e": -0.64}], "angles_degrees": {"Cl–Mn–Cl": [180]}, "centre's_charge_e": {"intrinsic": 1.27, "Bader": 1.34}, "centre's_intrinsic_spin_population": 4.88, "dipole_moment_D": 0.0, "highest_filled_level_eV": -8.53, "orbital_gap_eV": 5.59, "zero_point_energy_kJ_per_mol": 5.9, "entropy_at_298_K_J_per_mol_K": 292, "strongest_harmonic_infrared_bands_[cm⁻¹,km/mol]": [[489, 149]], "atoms_Å": "Mn 0.000 0.000 0.000; Cl 2.034 -0.185 0.746; Cl -2.034 0.185 -0.746"}}], "notes_on_the_results": {"doubts": ["In ωB97M-V, [MnCl2]2 is a mixture of spins (⟨S²⟩ is 4.99, against 0.00 for a pure singlet), and its energy isn't corrected for that.", "In ωB97M-V the undecet of [MnCl2]2 is only 6 kJ/mol higher, which is too little to be sure of its spin."], "remarks": ["The dimer is bridged by 2 Cl."]}, "run_times": ["search over shapes, conformers and spins, with the learned potential OrbMol-v2, 2 runs (3 to 6 atoms): 12 to 91 s each on 4 vCPUs (AMD EPYC).", "PBE0-D3(BJ) relaxations and vibrations, in the DFT code (6 atoms): 2,508 s on 16 vCPUs (AMD EPYC).", "single points in four functionals, with PBE0's charges and bond orders, in the DFT code, 3 runs (3 to 6 atoms): 15 to 667 s each on 4 vCPUs (AMD EPYC).", "PBE0-D3(BJ) relaxations and vibrations, in the DFT code (3 atoms): 515 s on 4 vCPUs (AMD EPYC).", "CCSD(T) in a triple-zeta basis, and MP2 in a quadruple-zeta one, in the DFT code, 2 runs (6 atoms): 2,460 to 2,710 s each on 16 vCPUs (AMD EPYC).", "CCSD(T) in a triple-zeta basis, and MP2 in a quadruple-zeta one, in the DFT code (3 atoms): 15 s on 4 vCPUs (AMD EPYC)."]}